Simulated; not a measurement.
{"formula": "RhInSn3", "space_group": "C2/m", "property": "plasma frequency and Fermi velocity", "method": {"name": "r²SCAN", "program": "The DFT code and BoltzTraP2 26.3.1", "known_error": "In our tests on 28 metals, its plasma frequencies missed the measured ones by 13% in the median and were mostly too high, most of all in the magnets Fe and FeSn, at 1.7 and 2.6 times the measured."}, "notes": ["BoltzTraP2 interpolated the bands from 1777 irreducible k-points. The sums over the Fermi surface are at 300 K, without spin–orbit coupling. The plasma frequency is Drude's, unscreened. All electrons are taken to have one mean free path λ, which isn't calculated. Correlations that make electrons heavier are left out.", "The remaining notes are on the crystal's structure and ground state.", "r²SCAN puts grey tin, the reference for Sn, about 0.1 eV per atom too far below white tin, the metal (against the real difference in Mehl et al., arXiv:2010.07168). So a metal's formation energy can be about 0.1 eV too high for each Sn atom, as our fit to measured intermetallics also finds, with a wide scatter. That changes its energy above the hull only where elemental Sn is a competing phase."], "structure": {"cell": {"a": 10.602, "b": 8.454, "c": 6.581, "beta": 126.77}, "sites": [["Rh", "4i", 0.2424, 0, 0.3724], ["In", "4i", 0.4466, 0, 0.2321], ["Sn", "4i", 0.0658, 0, 0.84], ["Sn", "8j", 0.2276, 0.3071, 0.2577]], "relaxed_in": "r²SCAN", "starting_structure": "a calculated one from the Alexandria database"}, "values": {"plasma_frequency_eV": 4.34, "rms_fermi_velocity_1e5_m_per_s": 7.22, "resistivity_times_mean_free_path_1e-16_ohm_m2": 19.6, "lowest_plasma_frequency_eV": 4.03, "highest_plasma_frequency_eV": 4.53, "resistivity_times_mean_free_path_along_best_axis_1e-16_ohm_m2": 17.9, "resistivity_times_mean_free_path_along_worst_axis_1e-16_ohm_m2": 22.5}, "ground_state": {"method": "r²SCAN", "program": "dft", "energy_above_hull_meV_per_atom": 125, "magnetic_order": "none"}, "notes_on_the_results": {"notes": ["The plasma frequency is 4.53 eV along b, 4.45 at 9° from a and 4.03 at 9° from the normal to the ab plane, with a root mean square of 4.34. On their own k-mesh, these sums have 0.33 states per eV and atom at the Fermi level.", "The resistivity times λ is 17.9 × 10⁻¹⁶ Ω m² along b, 19.0 at 12° from a and 22.5 at 12° from the normal to the ab plane, with a harmonic mean of 19.6."]}, "run_times": {"this_property": ["r²SCAN single point with band energies, 7 runs (10 atoms, 192 k-points): from 12 s (bands at 93 k-points) to 2.4 min (bands at 1,777 k-points) on 16 vCPUs, summing to 4.5 min.", "BoltzTraP2, band interpolation and Boltzmann transport, 4 runs (10 atoms, 6 bands): from 4 s (93 irreducible k-points) to 19 s (1,777 irreducible k-points) on 4 vCPUs (AMD EPYC), summing to 34 s.", "Together these used 75 vCPU-minutes."]}}